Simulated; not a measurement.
{"series": "GaN with n Zn on cation sites and n Si on cation sites, in a cell of 48 formula units, as a film at 0% strain", "what_changes": "the number n", "about": "These values are gathered from the members' own records, and the series may have further members that aren't given here. A pair of members is compared in the methods that have both. The methods disagree on it if two put it in opposite orders, each by more than any stated margin, and it's otherwise too close to tell if one is within that margin. Signs are counted likewise. A percentage is null where the mean size is within the margin. Agreement between methods doesn't show that they're right.", "quantities": [{"quantity": "the wurtzite phase's gap, in eV", "methods_and_checks": ["DFT, from structures that the learned potential PET-MAD proposed. Each semilocal functional has its own relaxations, and any other method is a single point on those of r²SCAN+rVV10. A film is a bulk cell, strained from its own composition's stress-free wurtzite phase. The gap counts a defect's level. The nearest checks against measurements follow. The HSE06 gap, against AlScN, AlBN, AlYN and ZnMgO films: 12% off on 13 values (mark 10%); the changes are 39% off; 7 of 8 go the right way. This missed our marks."], "members": [{"member": "n = 0 (Ga48N48)", "r²SCAN+rVV10": 2.37, "r²SCAN": 2.36, "PBEsol": 1.89, "LDA": 2.13, "HSE06": 3.26, "G₀W₀@r²SCAN": 3.6}, {"member": "n = 4 (Ga40Zn4Si4N48)", "r²SCAN+rVV10": 1.99, "r²SCAN": 2.0, "PBEsol": 1.53, "LDA": 1.75, "HSE06": 2.92}, {"member": "n = 8 (Ga32Zn8Si8N48)", "r²SCAN+rVV10": 1.73, "r²SCAN": 1.74, "PBEsol": 1.29, "LDA": 1.5, "HSE06": 2.69}], "agreement": {"margin": 0.03, "all methods": {"on_each_member's_sign": {"agree": 3, "disagree": 0}, "on_each_pair's_order": {"agree": 3, "disagree": 0}}, "r²SCAN against r²SCAN+rVV10": {"on_each_member's_sign": {"agree": 3, "disagree": 0}, "on_each_pair's_order": {"agree": 3, "disagree": 0}, "mean_difference": 0.00333, "mean_absolute_difference_as_percent_of_the_mean_size": 0.5, "mean_absolute_difference_in_changes_between_members_as_percent_of_their_mean_size": 3.1}, "PBEsol against r²SCAN+rVV10": {"on_each_member's_sign": {"agree": 3, "disagree": 0}, "on_each_pair's_order": {"agree": 3, "disagree": 0}, "mean_difference": -0.46, "mean_absolute_difference_as_percent_of_the_mean_size": 22.7, "mean_absolute_difference_in_changes_between_members_as_percent_of_their_mean_size": 6.3}, "LDA against r²SCAN+rVV10": {"on_each_member's_sign": {"agree": 3, "disagree": 0}, "on_each_pair's_order": {"agree": 3, "disagree": 0}, "mean_difference": -0.237, "mean_absolute_difference_as_percent_of_the_mean_size": 11.7, "mean_absolute_difference_in_changes_between_members_as_percent_of_their_mean_size": 1.6}, "HSE06 against r²SCAN+rVV10": {"on_each_member's_sign": {"agree": 3, "disagree": 0}, "on_each_pair's_order": {"agree": 3, "disagree": 0}, "mean_difference": 0.927, "mean_absolute_difference_as_percent_of_the_mean_size": 45.6, "mean_absolute_difference_in_changes_between_members_as_percent_of_their_mean_size": 10.9}}}, {"quantity": "the barrier to uniform reversal by the layered hexagonal structure, in meV per formula unit", "methods_and_checks": ["DFT, from structures that the learned potential PET-MAD proposed. Each semilocal functional has its own relaxations, and any other method is a single point on those of r²SCAN+rVV10. A film is a bulk cell, strained from its own composition's stress-free wurtzite phase. A barrier is its top over the starting state, so it leaves out the larger climb from any lower structure on the way. Barriers have no measured values. The nearest checks against measurements follow, for r²SCAN+rVV10. The steepest slope of a uniform reversal's energy against its polarisation, in stress-free cells, against alloy films' coercive fields: 4.0 times as large on 9 values (mark 50%). This missed our marks. In clamped AlScN it's 6 times. Films switch by nuclei and moving walls. That slope's relative changes, against those of coercive fields: the changes are 39% off; 12 of 14 go the right way. This met our marks."], "members": [{"member": "n = 0 (Ga48N48)", "r²SCAN+rVV10": 586.3, "r²SCAN": 577.3, "PBEsol": 559.0, "LDA": 587.4, "HSE06": 584.1, "RPA@r²SCAN": 597.7}, {"member": "n = 4 (Ga40Zn4Si4N48)", "r²SCAN+rVV10": 553.8, "r²SCAN": 548.3, "PBEsol": 523.6, "LDA": 547.8, "HSE06": 558.5}, {"member": "n = 8 (Ga32Zn8Si8N48)", "r²SCAN+rVV10": 565.2, "r²SCAN": 557.2, "PBEsol": 532.8, "LDA": 557.5, "HSE06": 569.1}], "agreement": {"margin": 2.0, "all methods": {"on_each_member's_sign": {"agree": 3, "disagree": 0}, "on_each_pair's_order": {"agree": 3, "disagree": 0}}, "r²SCAN against r²SCAN+rVV10": {"on_each_member's_sign": {"agree": 3, "disagree": 0}, "on_each_pair's_order": {"agree": 3, "disagree": 0}, "mean_difference": -7.5, "mean_absolute_difference_as_percent_of_the_mean_size": 1.3, "mean_absolute_difference_in_changes_between_members_as_percent_of_their_mean_size": 10.8}, "PBEsol against r²SCAN+rVV10": {"on_each_member's_sign": {"agree": 3, "disagree": 0}, "on_each_pair's_order": {"agree": 3, "disagree": 0}, "mean_difference": -30.0, "mean_absolute_difference_as_percent_of_the_mean_size": 5.3, "mean_absolute_difference_in_changes_between_members_as_percent_of_their_mean_size": 15.7}, "LDA against r²SCAN+rVV10": {"on_each_member's_sign": {"agree": 3, "disagree": 0}, "on_each_pair's_order": {"agree": 3, "disagree": 0}, "mean_difference": -4.2, "mean_absolute_difference_as_percent_of_the_mean_size": 0.9, "mean_absolute_difference_in_changes_between_members_as_percent_of_their_mean_size": 27.1}, "HSE06 against r²SCAN+rVV10": {"on_each_member's_sign": {"agree": 3, "disagree": 0}, "on_each_pair's_order": {"agree": 3, "disagree": 0}, "mean_difference": 2.13, "mean_absolute_difference_as_percent_of_the_mean_size": 0.6, "mean_absolute_difference_in_changes_between_members_as_percent_of_their_mean_size": 21.2}}}, {"quantity": "the barrier on the lowest free path found, in meV per formula unit", "methods_and_checks": ["DFT, from structures that the learned potential PET-MAD proposed. Each semilocal functional has its own relaxations, and any other method is a single point on those of r²SCAN+rVV10. A film is a bulk cell, strained from its own composition's stress-free wurtzite phase. A barrier is its top over the starting state, so it leaves out the larger climb from any lower structure on the way. On a free path the rows of atoms needn't reverse in step, so its barrier depends on the cell's size. The main method is r²SCAN+rVV10. The other methods have only the saddle that is highest in the main one. Barriers have no measured values. The nearest checks against measurements follow, for r²SCAN+rVV10. The steepest slope of a uniform reversal's energy against its polarisation, in stress-free cells, against alloy films' coercive fields: 4.0 times as large on 9 values (mark 50%). This missed our marks. In clamped AlScN it's 6 times. Films switch by nuclei and moving walls. That slope's relative changes, against those of coercive fields: the changes are 39% off; 12 of 14 go the right way. This met our marks."], "members": [{"member": "n = 0 (Ga48N48)", "r²SCAN+rVV10": 128.0, "r²SCAN": 121.4, "PBEsol": 120.1, "LDA": 128.4, "HSE06": 119.5}, {"member": "n = 4 (Ga40Zn4Si4N48)", "r²SCAN+rVV10": 109.3, "r²SCAN": 102.8, "PBEsol": 102.7, "LDA": 110.4, "HSE06": 100.0}, {"member": "n = 8 (Ga32Zn8Si8N48)", "r²SCAN+rVV10": 114.7, "r²SCAN": 108.9, "PBEsol": 107.4, "LDA": 114.4, "HSE06": 107.0}], "agreement": {"margin": 2.0, "all methods": {"on_each_member's_sign": {"agree": 3, "disagree": 0}, "on_each_pair's_order": {"agree": 3, "disagree": 0}}, "r²SCAN against r²SCAN+rVV10": {"on_each_member's_sign": {"agree": 3, "disagree": 0}, "on_each_pair's_order": {"agree": 3, "disagree": 0}, "mean_difference": -6.3, "mean_absolute_difference_as_percent_of_the_mean_size": 5.4, "mean_absolute_difference_in_changes_between_members_as_percent_of_their_mean_size": 4.3}, "PBEsol against r²SCAN+rVV10": {"on_each_member's_sign": {"agree": 3, "disagree": 0}, "on_each_pair's_order": {"agree": 3, "disagree": 0}, "mean_difference": -7.27, "mean_absolute_difference_as_percent_of_the_mean_size": 6.2, "mean_absolute_difference_in_changes_between_members_as_percent_of_their_mean_size": 7.0}, "LDA against r²SCAN+rVV10": {"on_each_member's_sign": {"agree": 3, "disagree": 0}, "on_each_pair's_order": {"agree": 3, "disagree": 0}, "mean_difference": 0.4, "mean_absolute_difference_as_percent_of_the_mean_size": 0.5, "mean_absolute_difference_in_changes_between_members_as_percent_of_their_mean_size": 7.5}, "HSE06 against r²SCAN+rVV10": {"on_each_member's_sign": {"agree": 3, "disagree": 0}, "on_each_pair's_order": {"agree": 3, "disagree": 0}, "mean_difference": -8.5, "mean_absolute_difference_as_percent_of_the_mean_size": 7.2, "mean_absolute_difference_in_changes_between_members_as_percent_of_their_mean_size": 8.6}}}, {"quantity": "the polarisation that reverses by the layered hexagonal structure, in μC/cm²", "methods_and_checks": ["DFT, from structures that the learned potential PET-MAD proposed. Each semilocal functional has its own relaxations, and any other method is a single point on those of r²SCAN+rVV10. A film is a bulk cell, strained from its own composition's stress-free wurtzite phase. The nearest checks against measurements follow, for r²SCAN+rVV10. The polarisation, against the remanent one of AlScN, AlBN, AlYN, AlGdN, GaScN and ZnMgO films: 7% off on 15 values (mark 10%); the changes are 37% off; 6 of 6 go the right way. This met our marks."], "members": [{"member": "n = 0 (Ga48N48)", "r²SCAN+rVV10": 134.2, "r²SCAN": 133.6, "PBEsol": 133.6, "LDA": 136.6}, {"member": "n = 4 (Ga40Zn4Si4N48)", "r²SCAN+rVV10": 135.7, "r²SCAN": 135.0, "PBEsol": 135.3, "LDA": 138.1}, {"member": "n = 8 (Ga32Zn8Si8N48)", "r²SCAN+rVV10": 137.2, "r²SCAN": 136.5, "PBEsol": 136.9, "LDA": 139.7}], "agreement": {"margin": 0.3, "all methods": {"on_each_member's_sign": {"agree": 3, "disagree": 0}, "on_each_pair's_order": {"agree": 3, "disagree": 0}}, "r²SCAN against r²SCAN+rVV10": {"on_each_member's_sign": {"agree": 3, "disagree": 0}, "on_each_pair's_order": {"agree": 3, "disagree": 0}, "mean_difference": -0.667, "mean_absolute_difference_as_percent_of_the_mean_size": 0.5, "mean_absolute_difference_in_changes_between_members_as_percent_of_their_mean_size": 3.3}, "PBEsol against r²SCAN+rVV10": {"on_each_member's_sign": {"agree": 3, "disagree": 0}, "on_each_pair's_order": {"agree": 3, "disagree": 0}, "mean_difference": -0.433, "mean_absolute_difference_as_percent_of_the_mean_size": 0.3, "mean_absolute_difference_in_changes_between_members_as_percent_of_their_mean_size": 10.0}, "LDA against r²SCAN+rVV10": {"on_each_member's_sign": {"agree": 3, "disagree": 0}, "on_each_pair's_order": {"agree": 3, "disagree": 0}, "mean_difference": 2.43, "mean_absolute_difference_as_percent_of_the_mean_size": 1.8, "mean_absolute_difference_in_changes_between_members_as_percent_of_their_mean_size": 3.3}}}]}